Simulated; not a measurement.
{"formula": "Ta6NbRu2", "space_group": "C2/m", "property": "relaxed structure and formation energy", "method": {"name": "r²SCAN", "program": "dft", "known_error": "On alloys and other crystals with few anions or none in our tests, it missed measured formation enthalpies by 0.05 eV per atom and volumes by 1.5% on average. Its competing phases and elements may have used any of our builds. Put on one zero, their energies agreed within 0.13 meV per atom in nine of ten, but about one magnetic run in fifty ended in another state."}, "notes": ["A learned potential took the relaxation's first steps, and DFT finished it. No distortion of lower symmetry was looked for, except any that an order of spins or orbitals brings, so the crystal may be unstable against one.", "The values with spin–orbit coupling rest on a further run, with no atom moved. All the others leave it out.", "The hull is built from a list of measured and predicted phases of these elements, in the same method. Most of those were relaxed by a learned potential and then loosely by DFT, which in a few left the potential's cell as it was.", "In our tests the cohesive energies of 22 transition metals missed by 0.4 eV per atom on average, and a compound carries its elements' errors in proportion.", "The states at the Fermi level are averaged over about 0.1 eV.", "A label such as Ta1 counts that element's sites, in the structure's order.", "The formation energy is relative to bcc Ta, bcc Nb and hcp Ru.", "Our list of phases has no other structure of this formula, so none was compared."], "values": {"formation_energy_eV_per_atom": -0.245, "energy_above_hull_meV_per_atom": 43, "cohesive_energy_eV_per_atom": 7.66, "band_gap_eV": 0.0, "states_at_fermi_level_per_eV_per_atom": 0.6, "unenhanced_sommerfeld_coefficient_mJ_per_K2_per_mol_of_atoms": 1.41, "density_g_per_cm3": 15.07, "volume_Å3_per_atom": 16.9, "magnetic_order": "none", "formation_energy_with_spin_orbit_eV_per_atom": -0.252, "band_gap_with_spin_orbit_eV": 0.0, "states_at_fermi_level_with_spin_orbit_per_eV_per_atom": 0.6, "dimensions_of_bonding": 3, "is_polar": false, "nearest_neighbours_Å": {"Ta–Ru": 2.76, "Nb–Ru": 2.79}, "neighbours": {"Ta1": "3 Ru (2 at 2.76 and 1 at 3.29 Å), 10 Ta (6 at 2.81 to 2.84 and 4 at 3.18 to 3.31 Å) and 1 Nb at 3.21 Å", "Ta2": "4 Ru (2 at 2.77, 1 at 3.26 and 1 at 3.27 Å), 7 Ta (4 at 2.79 to 2.81 and 3 at 3.18 to 3.21 Å) and 3 Nb (2 at 2.83 and 1 at 3.21 Å)", "Ta3": "3 Ru (2 at 2.77 and 1 at 3.30 Å) and 11 Ta at 2.83 to 3.30 Å", "Nb": "4 Ru at 2.79 Å, 8 Ta (4 at 2.83 and 4 at 3.21 Å) and 2 Nb at 3.21 Å", "Ru": "10 Ta (6 at 2.76 to 2.77 and 4 at 3.26 to 3.30 Å), 2 Nb at 2.79 Å and 2 Ru at 3.21 Å"}, "lowest_mixture_of_other_formulas": [{"formula": "Ta3Ru", "space_group": "P4/mmm", "share_of_atoms": 0.444, "formation_energy_eV_per_atom": -0.313, "structure_is_from": "Alexandria"}, {"formula": "Ta4NbRu", "space_group": "Cmmm", "share_of_atoms": 0.333, "formation_energy_eV_per_atom": -0.239, "structure_is_by_analogy": true}, {"formula": "Ta2NbRu", "space_group": "P4/mmm", "share_of_atoms": 0.222, "formation_energy_eV_per_atom": -0.313, "structure_is_from": "OQMD"}], "energy_above_that_mixture_meV_per_atom": 43}, "structure": {"cell": {"a": 10.268, "b": 3.212, "c": 9.731, "beta": 108.53}, "sites": [["Ta", "4i", 0.004, 0, 0.3312], ["Ta", "4i", 0.3299, 0, 0.1123], ["Ta", "4i", 0.3307, 0, 0.4389], ["Nb", "2a", 0, 0, 0], ["Ru", "4i", 0.3339, 0, 0.7788]], "relaxed_in": "r²SCAN", "before_relaxation": {"source": "a calculated one from the Alexandria database", "space_group": "C2/m", "cell": {"a": 10.282, "b": 3.236, "c": 9.773, "beta": 108.32}, "sites": [["Ta", "4i", 0.0041, 0, 0.3314], ["Ta", "4i", 0.3303, 0, 0.1121], ["Ta", "4i", 0.3314, 0, 0.4398], ["Nb", "2a", 0, 0, 0], ["Ru", "4i", 0.3334, 0, 0.7784]]}}, "notes_on_the_results": {"notes": ["No lower state came from starting with parallel or opposed spins."]}, "run_times": {"relaxation_and_ground_state": ["The learned potential PET-MAD, first guess at the structure, which DFT may not use (9 atoms): 13 s on 4 vCPUs (Intel Xeon).", "r²SCAN single point, 4 runs (9 atoms): from 12 s (225 k-points, light settings) to 16 s (80 k-points, spin-polarised) on 4 vCPUs (AMD EPYC), summing to 54 s.", "r²SCAN single point, 7 runs: from 11 s (9 atoms, 225 k-points, spin-polarised, light settings) to 24 s (18 atoms, 144 k-points, spin-polarised, light settings) on 16 vCPUs (AMD EPYC), summing to 1.9 min.", "r²SCAN relaxation (9 atoms, 288 k-points, 7 steps): 15 s on 16 vCPUs (AMD EPYC).", "r²SCAN single point with band energies (9 atoms, 288 k-points, bands at 390 k-points): 18 s on 16 vCPUs (AMD EPYC).", "r²SCAN single point with density of states (9 atoms, 135 k-points, 1,080-point k-mesh for the density of states): 13 s on 16 vCPUs (AMD EPYC).", "r²SCAN+SOC single point with density of states (9 atoms, 135 k-points, 1,080-point k-mesh for the density of states): 32 s on 16 vCPUs (AMD EPYC).", "Together these used 55 vCPU-minutes."]}}